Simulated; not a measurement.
{"formula": "Mg2SiS4", "space_group": "Pnma", "property": "point defect", "of": {"defect": "Si on S's site", "site": ["S", "8d", 0.1661, 0.5242, 0.2533]}, "method": {"name": "HSE06 supercell at one k-point, with the atoms held where r²SCAN left them after a search in PBEsol, and corrected for its size", "program": "VASP 6.6.1, with our DFT code for the band gap and the permittivities, and pydefect 0.10.1 for the correction", "known_error": "This sort of defect wasn't checked systematically, but donors' levels deeper than 0.1 eV were 0.3 eV from measured ones on average, and anion vacancies' 0.5 eV."}, "notes": ["The remaining notes are on the crystal's structure and ground state.", "The gap in r²SCAN is typically 20 to 30% too narrow, by our tests."], "caution": "Some of these results are doubtful; see the notes after them.", "values": {"host_band_gap_eV": 4.03, "stable_charges": [4, 2, 1, 0, -1, -2], "further_charges_may_be_stable": true, "transition_levels": [{"charges": "+4/+2", "above_valence_band_eV": 0.61, "below_conduction_band_eV": 3.42}, {"charges": "+2/+1", "above_valence_band_eV": 1.55, "below_conduction_band_eV": 2.47}, {"charges": "+1/0", "above_valence_band_eV": 1.96, "below_conduction_band_eV": 2.07}, {"charges": "0/-1", "above_valence_band_eV": 2.59, "below_conduction_band_eV": 1.44}, {"charges": "-1/-2", "above_valence_band_eV": 3.38, "below_conduction_band_eV": 0.64}]}, "structure": {"cell": {"a": 12.722, "b": 7.434, "c": 5.926}, "sites": [["Mg", "4a", 0, 0, 0], ["Mg", "4c", 0.2312, 0.25, 0.4927], ["Si", "4c", 0.4105, 0.25, 0.9059], ["S", "4c", 0.065, 0.25, 0.739], ["S", "4c", 0.4078, 0.25, 0.2611], ["S", "8d", 0.1661, 0.5242, 0.2533]], "relaxed_in": "r²SCAN", "starting_structure": "a calculated one from the Materials Project"}, "ground_state": {"method": "r²SCAN", "program": "our DFT code", "energy_above_hull_meV_per_atom": 0, "magnetic_order": "none"}, "notes_on_the_results": {"notes": ["Charges from +4 to −2 were calculated, in a supercell of 56 atoms whose images lie 9.5 Å apart. There, at one mean-value k-point, away from Γ, VASP relaxed 23 defect structures with PBEsol, and then, with r²SCAN, the best at each charge that the defect held. A relaxation stops, often at its first step in the second functional, once it is predicted to gain under 4 meV more in the first or 8 meV in the second, and that gain is counted. One that runs out of steps may have up to 50 meV left. The size correction (after Kumagai and Oba) uses a static permittivity of 8.5 to 9.5 by axis. Of three sites it is on the one that is lowest at a charge of −2, by 0.24 and 0.30 eV in PBEsol. Its other charges were started only there, and on another site its levels may differ.", "VASP then ran HSE06 on seven of the defect's structures and on the perfect cell, with the atoms held. Those are the states that were stable in r²SCAN or might become so, and the hybrid hasn't tested any other charge. The valence-band top is the perfect cell's highest level, moved by r²SCAN's step from its k-point to the true top, and the gap of 4.0 eV is HSE06's by our DFT code.", "As the Fermi level rises through the gap, the defect's charge goes from +4 to +2, then +1, then 0, then −1, then −2. (+4/+2) lies 0.61 eV above the valence-band top and 3.42 eV below the conduction-band bottom. It takes more than one electron at once (negative U), and there the charge +3 lies 0.33 eV higher. (+2/+1) lies 1.55 eV above the valence-band top and 2.47 eV below the conduction-band bottom. (+1/0) lies 1.96 eV above the valence-band top and 2.07 eV below the conduction-band bottom. (0/−1) lies 2.59 eV above the valence-band top and 1.44 eV below the conduction-band bottom. (−1/−2) lies 3.38 eV above the valence-band top and 0.64 eV below the conduction-band bottom.", "Counting from the valence-band top, the study from r²SCAN's energies, in the same gap, has (+4/+2) at 0.60 eV; (+2/+1) at 1.52 eV; (+1/0) at 2.04 eV; (0/−1) at 2.49 eV; (−1/−2) at 3.46 eV.", "At a charge of −2, it has 1 Si at 2.20 Å and 3 Mg at 2.53 to 2.59 Å, where S had 1 Si at 2.14 Å and 3 Mg at 2.60 to 2.63 Å. At a charge of −1, with one unpaired electron and 59% of the atoms' spin on one Si, it has 1 Si at 2.27 Å and 3 Mg at 2.57 to 2.73 Å, where S had 1 Si at 2.14 Å and 3 Mg at 2.60 to 2.63 Å. At a charge of 0, it has 1 Si at 2.31 Å, 1 S at 2.35 Å and 2 Mg at 2.56 to 2.61 Å, where S had 1 Si at 2.14 Å and 3 Mg at 2.60 to 2.63 Å (of which 1 Mg is now 3.36 Å away), and lies 0.8 Å off the site, and one S atom has moved 0.8 Å towards the defect's site. At a charge of +1, with one unpaired electron and 59% of the atoms' spin on one Si, it has 1 S at 2.31 Å, 1 Si at 2.36 Å and 2 Mg at 2.59 to 2.81 Å, where S had 1 Si at 2.14 Å and 3 Mg at 2.60 to 2.63 Å (of which 1 Mg is now 3.68 Å away), and lies 1.0 Å off the site. At a charge of +2, it has 2 S at 2.29 to 2.36 Å, 1 Si at 2.45 Å and 1 Mg at 2.52 Å, where S had 1 Si at 2.14 Å and 3 Mg at 2.60 to 2.63 Å (of which 2 Mg are now 3.97 to 4.19 Å away), and lies 1.6 Å off the site, and one Mg atom has moved 1.2 Å off its site.", "No charge more positive than +4 was calculated, though it may reach one, so a level may be missing. Only the nearest neighbours are listed, so longer bonds may be left out.", "HSE06 often makes so wide a gap too narrow, by a few tenths of an eV or, in the widest, by over 2 eV, so levels may lie further from one edge or both than is given, and one just inside the true gap may be missed."]}, "run_times": {"this_property": ["Our DFT code, r²SCAN single point (28 atoms, 16 k-points): 14 s on 4 vCPUs (AMD EPYC).", "Our DFT code, HSE06 single point (28 atoms, 18 k-points): 57 s on 32 vCPUs (AMD EPYC).", "Our DFT code, r²SCAN single point with band energies (28 atoms, 40 k-points, bands at 4 k-points): 11 s on 16 vCPUs (AMD EPYC).", "Our DFT code, r²SCAN DFPT Γ-point phonons, permittivity and Born charges with their ground state (28 atoms, 16 k-points, further k-points of its own for the field's response): 87 s on 16 vCPUs (AMD EPYC).", "pydefect, finite-size charge corrections, 30 runs: 2 to 4 s each on 4 vCPUs, summing to 69 s.", "Its runs, timed or not, include those on the perfect crystal, and the semilocal search for the defect's structures."]}}